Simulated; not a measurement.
{"formula": "Gd2H2I3Cl", "space_group": "P3m1", "property": "effective masses", "method": {"name": "r²SCAN+rVV10 without spin–orbit coupling or phonons, as the bare bands' conductivity masses, averaged over each edge's carriers at 300 K", "program": "The DFT code and BoltzTraP2 26.3.1"}, "notes": ["A carrier's mass is the harmonic mean over directions.", "The distance to the next band is the least at one k-point, among the states within 0.1 eV of the edge.", "The masses are averaged over magnetic domains.", "Spin–orbit coupling on its heavy atoms can change the masses markedly.", "The moments are held in their order, which a real crystal may have lost at 300 K. Another order, even of nearly the same energy, can halve or double a heavy mass.", "Values are capped at 50 mₑ. A heavier mass is only rough, and the interpolation's noise can make it far too light.", "The remaining notes are on the crystal's structure and ground state.", "The gap of a halide in r²SCAN+rVV10 is typically 25 to 35% too narrow, by our tests.", "With spin–orbit coupling a gap in r²SCAN+rVV10 is usually too narrow, so it needn't be nearer the real one than the gap without.", "r²SCAN+rVV10 can choose the wrong magnetic order, or give one to a crystal that really has none."], "caution": "Some of these results are doubtful; see the notes after them.", "values": {"electron_mass_mₑ": "over 50", "electron_masses_by_direction_mₑ": {"in the ab plane": "over 50", "along c": "over 50"}, "electron_density_of_states_mass_mₑ": 26, "effective_density_of_conduction_states_at_300_K_per_cm3": 3.3e+21, "distance_to_the_next_conduction_band_of_its_spin_eV": 0.01, "hole_mass_mₑ": 1.6, "hole_masses_by_direction_mₑ": {"in the ab plane": 1.2, "along c": 6.1}, "hole_density_of_states_mass_mₑ": 3.6, "effective_density_of_valence_states_at_300_K_per_cm3": 1.7e+20, "distance_to_the_next_valence_band_of_its_spin_eV": 0.05}, "structure": {"cell": {"a": 3.967, "c": 14.805}, "sites": [["Gd", "1a", 0, 0, 0], ["Gd", "1a", 0, 0, 0.4732], ["H", "1b", "1/3", "2/3", 0.4765], ["H", "1c", "2/3", "1/3", 0.9998], ["I", "1b", "1/3", "2/3", 0.1444], ["I", "1b", "1/3", "2/3", 0.8553], ["I", "1c", "2/3", "1/3", 0.6189], ["Cl", "1c", "2/3", "1/3", 0.3605]], "relaxed_in": "r²SCAN+rVV10", "starting_structure": "a calculated one from the Open Quantum Materials Database"}, "ground_state": {"method": "r²SCAN+rVV10", "program": "dft", "energy_above_hull_meV_per_atom": 9, "magnetic_order": "antiferromagnetic"}, "notes_on_the_results": {"notes": ["Electrons: 100 mₑ in the ab plane and 18000 along c, with a harmonic mean of 150. Their density-of-states mass, with all bands and valleys, is 25.7 mₑ. At the edge's own wavevector, the next band of its spin lies 0.08 eV higher. Among the states within 0.1 eV of the edge, that vertical distance falls to about 0.01 eV.", "The conduction bottom is probably gadolinium's empty 4f level, as it chiefly was in 161 of the 162 similar crystals with such heavy electrons whose edges we analysed. The electrons' masses then depend strongly on where that level falls, and in one repeat a second code's was nearly three times as heavy.", "The magnetic cell is twice as large as the crystal's primitive cell. That folds the bands, so the next band can be the same one, brought from another wavevector."], "on_the_method": {"known_error": "We have no test on magnets or on bands as narrow as its electrons', whose masses depend strongly on the functional, and whose real carriers often hop as small polarons."}}, "run_times": {"this_property": ["r²SCAN+rVV10 single point with band energies, 6 runs (16 atoms, 144 k-points, spin-polarised): from 37 s (bands at 44 k-points) to 2.4 min (bands at 320 k-points) on 16 vCPUs (Intel Xeon), summing to 9.6 min.", "BoltzTraP2, band interpolation and Boltzmann transport (16 atoms, 42 bands, 441 irreducible k-points): 8 s on 4 vCPUs (AMD EPYC).", "Together these used 2.6 vCPU-hours."]}}